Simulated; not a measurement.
{"formula": "K2Hg2Te2S", "space_group": "C2/m", "property": "relaxed structure and formation energy", "method": {"name": "r²SCAN+rVV10", "program": "dft"}, "notes": ["The values with spin–orbit coupling rest on a further run, with no atom moved. All the others leave it out.", "The hull is built from a list of measured and predicted phases of these elements, in the same method. Most of those were relaxed by a learned potential and then loosely by DFT, which in a few left the potential's cell as it was.", "Our list of phases has no other structure of this formula, so none was compared.", "Without spin–orbit coupling, a narrow gap in r²SCAN+rVV10 of a compound of Sb, Te, Hg or Tl can be too wide as well as too narrow.", "With spin–orbit coupling a gap in r²SCAN+rVV10 is usually too narrow, so it needn't be nearer the real one than the gap without."], "structure": {"cell": {"a": 14.999, "b": 4.546, "c": 8.216, "beta": 124.96}, "sites": [["K", "4i", 0.4492, 0, 0.1933], ["Hg", "4i", 0.1967, 0, 0.2885], ["Te", "4i", 0.1753, 0, 0.6423], ["S", "2a", 0, 0, 0]], "relaxed_in": "r²SCAN+rVV10", "before_relaxation": {"source": "a calculated one from the Alexandria database", "space_group": "C2/m", "cell": {"a": 15.123, "b": 4.624, "c": 8.496, "beta": 123.81}, "sites": [["K", "4i", 0.4458, 0, 0.1848], ["Hg", "4i", 0.1932, 0, 0.2889], ["Te", "4i", 0.1771, 0, 0.6369], ["S", "2a", 0, 0, 0]]}}, "values": {"formation_energy_eV_per_atom": -0.703, "energy_above_hull_meV_per_atom": 31, "cohesive_energy_eV_per_atom": 2.33, "band_gap_eV": 0.83, "gap_is_direct": false, "least_direct_gap_eV": 1.07, "density_g_per_cm3": 5.55, "volume_Å3_per_atom": 32.79, "magnetic_order": "none", "formation_energy_with_spin_orbit_eV_per_atom": -0.709, "band_gap_with_spin_orbit_eV": 0.71, "least_direct_gap_with_spin_orbit_eV": 1.0, "dimensions_of_bonding": 3, "is_polar": false, "nearest_neighbours_Å": {"Hg–S": 2.51, "Hg–Te": 2.81, "K–S": 3.11}, "neighbours": {"K": "2 S at 3.11 Å (94° apart), 5 Te (2 at 3.66, 2 at 3.99 and 1 at 4.01 Å) and 4 Hg (2 at 3.96 and 2 at 4.03 Å)", "Hg": "1 S at 2.51 Å and 3 Te (2 at 2.81 and 1 at 3.10 Å) [HgSTe₃ tetrahedron, uneven bonds, angles 101 to 119°]", "Te": "3 Hg (2 at 2.81 and 1 at 3.10 Å) and 5 K (2 at 3.66, 2 at 3.99 and 1 at 4.01 Å)", "S": "2 Hg at 2.51 Å (180° apart) and 4 K at 3.11 Å"}, "shortest_distances_of_other_pairs_Å": {"Hg–Hg": 3.66}, "lowest_mixture_of_other_formulas": [{"formula": "K2Hg3Te4", "space_group": "Pbcn", "share_of_atoms": 0.643, "formation_energy_eV_per_atom": -0.582, "structure_is_by_analogy": true}, {"formula": "K2HgS2", "space_group": "Pbcm", "share_of_atoms": 0.357, "formation_energy_eV_per_atom": -1.005, "structure_is_from": "the Materials Project"}], "energy_above_that_mixture_meV_per_atom": 31}, "notes_on_the_results": {"notes": ["DFT reaches this structure both by itself and after a learned potential has taken the relaxation's first steps. No distortion of lower symmetry was looked for, except any that an order of spins or orbitals brings, so the crystal may be unstable against one.", "Through its 3 Te and 1 S, Hg shares edges with 2 Hg, and corners with 3 Hg (Hg–Te/S–Hg 108 to 180°). That count leaves out K.", "The formation energy is relative to bcc K, solid Hg, trigonal Te and orthorhombic S₈.", "No moments survive from a start with parallel spins.", "The band gap is indirect, from a point near k = (0.22, 0, 0) to a point near k = (0.83, 0, 0.16). The least direct gap lies at a point near k = (1.2, 0, −0.23). Here k is in the reciprocal axes of the conventional cell."], "on_the_method": {"known_error": "On compounds with a large volume per atom in our tests, it missed measured formation enthalpies by 0.06 eV per atom and volumes by 1.7% on average. Its competing phases and elements may have used any of our builds. Put on one zero, their energies agreed within 0.13 meV per atom in nine of ten, but about one magnetic run in fifty ended in another state."}}, "run_times": {"relaxation_and_ground_state": ["The learned potential PET-MAD, first guess at the structure, which DFT may not use (7 atoms): 10 s on 4 vCPUs (AMD EPYC).", "r²SCAN+rVV10 single point, 6 runs (7 atoms): from 8 s (45 k-points, spin-polarised) to 50 s (192 k-points) on 4 vCPUs, summing to 2.6 min.", "r²SCAN+rVV10 relaxation (7 atoms, 80 k-points, 6 steps): 12 s on 16 vCPUs (Intel Xeon).", "r²SCAN+rVV10 relaxation (7 atoms, 45 k-points, 7 steps): 51 s on 4 vCPUs (Intel Xeon).", "r²SCAN+rVV10 single point with band energies (7 atoms, 108 k-points, bands at 181 k-points): 13 s on 16 vCPUs (Intel Xeon).", "r²SCAN+rVV10 single point with band energies, 3 runs (7 atoms, 108 k-points): from 19 s (bands at 10 k-points) to 39 s (bands at 26 k-points) on 4 vCPUs (Intel Xeon), summing to 89 s.", "r²SCAN+rVV10+SOC single point with band energies, 2 runs (7 atoms, 48 k-points): 6 s (bands at 13 k-points) and 14 s (with a search for the band edges over many further k-points) on 16 vCPUs.", "Together these used 33 vCPU-minutes."]}}